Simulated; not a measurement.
{"molecule": "Sn(OMe)", "what": "The cross section and rate for the ionisation of methoxotin by electrons, with its polarisability, in the gas", "formula": "CH3OSn", "ligands": {"OMe": "methoxo"}, "about": "Each species is calculated as one molecule in vacuum, in its lowest form found. Molecules are chosen to fill series, and some have never been made.", "series": ["The ions of M(OMe), in the gas", "The ions of SnX, in the gas", "The ions of SnHₙ(OMe), in the gas", "The ions of SnMeₙ(OMe), in the gas", "The ions of SnClₙ(OMe), in the gas", "The ions of Sn(OMe)ₙ, in the gas"], "method": {"structure": "The lowest form found of the neutral, a doublet, from starts that the learned potential OrbMol-v2 proposed. It was relaxed in ωB97X-D3(BJ), in PySCF.", "cross_section": "The binary-encounter-Bethe (BEB) model of Kim and Rudd (Phys. Rev. A 50, 3954), a formula with no fitted constant, on the binding and kinetic energies of Hartree–Fock orbitals from PySCF 2.15.1. Those are in def2-TZVP. The level with the largest share (95%) of the orbital that ωB97X-D3(BJ)'s ion lacks is moved to ωB97M-V's vertical ionisation energy, as is any that lies above that, and the others keep Hartree–Fock's energies, which are often too deep. The rates depend strongly on those levels, so they're rougher than the peak. It's the total over all the ions that a collision gives, but leaves out excitation followed by autoionisation. Orbitals of like energies are listed together. Atoms beyond Ne have that basis uncontracted, and SBKJC core potentials, after Huo and Kim (Chem. Phys. Lett. 319, 576). Ionisation from those cores is left out.", "on_G₀W₀'s_levels": "The same sum, on ωB97X-D3(BJ)'s orbitals in that basis, with their binding energies from PySCF's G₀W₀ (density-fitted, by analytic continuation), and with no level moved. Each estimates a band of the photoelectron spectrum, without spin–orbit coupling, though beyond about 20 eV a real band often breaks up into satellites. Levels that DFT puts deeper than 40 eV only keep DFT's energies, and are marked so. A level's make-up is Löwdin's, in the free atoms' orbitals. Each spin has levels of its own, which only roughly stand for the ion's multiplets.", "dipole_and_polarisability": "ωB97M-V without its VV10 term, in PySCF, with all electrons in x2c-TZVPPall and diffuse functions. The polarisability is the electronic part alone, from the dipole in small static fields."}, "checks_against_measurements": ["On 13 measured peak cross sections of main-group molecules (etchants, CO2 and halides of Si, Ga, Ge and Sn), BEB on Hartree–Fock's levels is off by a mean of 1.54 Å² (20.6%), and it misses the limits that were set beforehand (20% in values, 50% in their differences, and 85% of those with the right sign). Its mean signed error is -9.8%, and its largest is 3.71 Å². Its differences between related molecules are 38% off, and 10 of the 11 that are clearly not zero have the right sign. On those 13, BEB on G₀W₀'s levels is off by 22.7%, and misses the limits too. On 7 more (alcohols, oxides of nitrogen and C2H2), which are too few to judge, the two are off by 12.5% and 20.6%, or 16.1% and 19.5% with a rough value for SiMe4.", "The rates, and the cross sections away from the peak, aren't checked.", "On 240 measured photoelectron bands up to 20 eV, of 50 small closed-shell molecules with no metal (matched in order), G₀W₀ is off by a mean of 0.24 eV (1.6%) and at most 1.0 eV, which passes the limit of 3% that was set beforehand. On 58 measured first bands of closed shells, many with heavy atoms, G₀W₀ is off by a mean of 0.15 eV (1.3%) and at most 0.5 eV, which passes the limit of 3% that was set beforehand. Radicals' aren't checked.", "On 16 measured polarisabilities (of hydrides, halides, three metallocenes and OsO4), ωB97M-V is off by a mean of 0.31 Å³ (3.6%), which passes the limit of 6% that was set beforehand, as do its trends. It had no case like this one, so this counts as unchecked."], "vertical_ionisation_energy_eV": {"ωB97M-V": 6.73, "PBE0-D3(BJ)": 6.76, "r²SCAN-D4": 6.81, "B2GP-PLYP-D3(BJ)": 6.67, "CCSD(T)": 6.72}, "Hartree–Fock_orbitals_[binding_eV,kinetic_eV,electrons]": [[6.9, 10.4, 1, "moved to the ionisation energy"], [10.4, 27.7, 1], [11.2, 38.7, 1], [11.5, 50.2, 2], [12.7, 37.0, 1], [13.4, 30.5, 1], [16.0, 40.0, 2], [16.3, 32.8, 2], [17.3, 36.0, 1], [17.7, 33.0, 1], [24.4, 41.3, 2], [35.3, 69.1, 2], [306.4, 436.0, 2], [558.5, 794.5, 2]], "BEB_cross_section_Å²": {"8 eV": 0.406, "10 eV": 0.986, "12 eV": 1.6, "15 eV": 2.73, "20 eV": 4.55, "30 eV": 6.94, "50 eV": 8.6, "70 eV": 8.77, "100 eV": 8.31, "200 eV": 6.4, "500 eV": 3.69, "1000 eV": 2.22}, "its_peak": {"eV": 64, "Å²": 8.79}, "BEB_rate_coefficient_for_Maxwellian_electrons_m³_per_s": {"kT = 2 eV": {"value": 1.1e-15, "with_the_methods'_highest_and_lowest_ionisation_energies": [1e-15, 1.1e-15]}, "kT = 3 eV": {"value": 5e-15, "with_the_methods'_highest_and_lowest_ionisation_energies": [4.8e-15, 5.1e-15]}, "kT = 5 eV": {"value": 2.1e-14, "with_the_methods'_highest_and_lowest_ionisation_energies": [2e-14, 2.1e-14]}, "kT = 10 eV": {"value": 7.8e-14, "with_the_methods'_highest_and_lowest_ionisation_energies": [7.7e-14, 7.9e-14]}}, "on_G₀W₀'s_levels": {"G₀W₀_levels_[binding_eV,kinetic_eV,electrons,make-up]": [[6.8, 11.3, 1, "94% Sn 5p"], [10.1, 42.6, 1, "54% O 2p"], [10.3, 49.7, 3, "66% O 2p"], [12.1, 30.1, 1, "45% Sn 5s, 23% O 2p"], [12.7, 30.1, 1, "44% Sn 5s, 21% O 2p"], [14.9, 37.1, 2, "41% C 2p, 30% O 2p"], [15.2, 31.7, 2, "50% C 2p, 25% H 1s"], [16.1, 33.3, 2, "38% O 2p, 26% Sn 5s"], [21.8, 42.9, 2, "36% C 2s, 32% H 1s"], [29.9, 69.2, 2, "65% O 2s"], [280.4, 435.6, 2, "99% C 1s", "DFT's"], [522.3, 793.9, 2, "100% O 1s", "DFT's"]], "BEB_cross_section_Å²": {"8 eV": 0.373, "10 eV": 0.929, "12 eV": 1.7, "15 eV": 2.93, "20 eV": 5.04, "30 eV": 7.66, "50 eV": 9.44, "70 eV": 9.6, "100 eV": 9.09, "200 eV": 6.98, "500 eV": 4.01, "1000 eV": 2.41}, "its_peak": {"eV": 64, "Å²": 9.63}, "BEB_rate_coefficient_for_Maxwellian_electrons_m³_per_s": {"kT = 2 eV": 1.1e-15, "kT = 3 eV": 5.2e-15, "kT = 5 eV": 2.2e-14, "kT = 10 eV": 8.6e-14}, "agreement": "Its first level, at 6.77 eV, is 2% above ωB97M-V's vertical ionisation energy without its spin–orbit shift. Its peak is 10% above that on Hartree–Fock's levels, and its rate at kT = 3 eV is 5% above theirs."}, "in_ωB97M-V": {"dipole_moment_D": 1.24, "mean_polarisability_Å³": 10.1}, "atoms_in_ωB97X-D3(BJ)_Å": "Sn 0.000 0.000 0.000; C 2.549 0.559 1.523; O 1.743 0.827 0.395; H 2.724 1.485 2.082; H 3.520 0.166 1.202; H 2.091 -0.172 2.203", "run_times": ["ωB97X-D3(BJ) relaxations of a neutral species, with its vibrations, and its single points in four functionals and with spin–orbit coupling, and its ions at that structure, its Hartree–Fock orbitals and its dipole in small fields, in PySCF (6 atoms): 216 s on 4 vCPUs (AMD EPYC).", "ωB97X-D3(BJ) single points of a neutral and its cation, with the neutral's Hartree–Fock orbitals and G0W0 levels, in PySCF (6 atoms): 24 s on 4 vCPUs (Intel Xeon)."]}